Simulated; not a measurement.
{"formula": "LaInMo2O8", "space_group": "P-3m1", "property": "orbital make-up of the electronic states", "method": {"name": "r²SCAN+U (U = 2.7 eV on Mo), with Löwdin's projections of the states", "program": "our DFT code", "known_error": "In our tests on eleven compounds of Cr to Ni, VASP's U, which acts on other orbitals than our DFT code's, gave the d states 1 to 9 points more of the valence edge, in one made the lowest empty state another band's, and moved the d states' centre up by up to 0.4 eV and the anion's p down by up to 0.6 in the five where those were compared, while another choice of orbitals often changes a share by 10 to 60% of itself."}, "notes": ["Our DFT code projects the states on free atoms' orbitals, made orthogonal by Löwdin's method, and our own script averages over energy, so counts and shares are approximate.", "A shell's centre is the mean energy of the middle 80% of its filled states, over all its element's atoms, and its marks are the means around their 10% and 90% points. Its count includes its share of the bonds, so a formally empty shell has one too.", "What a shell has below the lowest energy that is counted, as in the 2s bands of N, O and F, is left out, so its count can be short.", "Energies are from the valence-band top, and states are counted down to −12 eV, or −17 for In 5s. A shell may have gaps between its marks, so its centre is a mean and needn't be a level. Weight in a distant band can pull a mark far out, and the centre too.", "The U lowers the filled states of the shell that it acts on and raises the empty ones, so these figures depend on its size.", "The shares of the highest filled and the lowest empty state are means over any states that are degenerate with them. Those within 0.3 eV can differ, since a flatter band nearby can outweigh that state.", "The rest of the states lies in shells that aren't named, such as most elements' outer s, or in no orbital, as between the atoms. Most metals' empty p shells aren't projected on, so their neighbours' counts and shares take in part of that weight.", "The d shell of La is wide enough to take in part of the neighbours' states, so its weight in the filled states can be too high.", "The f shell of La is empty in the free atom, so its count is mixed in from other states, and its weight in the filled states depends much on the projection.", "r²SCAN puts the empty f levels of La too low, so their share of the lowest empty states can be too high.", "These states are calculated without spin–orbit coupling, which would split In 5p.", "The remaining notes are on the crystal's structure and ground state.", "In our tests on oxides, the gap in r²SCAN with a U missed measured ones by 0.5 eV on average, and was about as often too wide as too narrow."], "values": {"filled_shells": {"La 5d": {"electrons_per_atom": 1.0, "centre_eV": -3.53, "lower_mark_eV": -4.9, "upper_mark_eV": -1.9}, "La 4f": {"electrons_per_atom": 0.2, "centre_eV": -2.52, "lower_mark_eV": -4.2, "upper_mark_eV": -1.5}, "In 5s": {"electrons_per_atom": 1.9, "centre_eV": -1.0, "lower_mark_eV": -4.4, "upper_mark_eV": -0.1}, "In 5p": {"electrons_per_atom": 0.4, "centre_eV": -3.21, "lower_mark_eV": -4.6, "upper_mark_eV": -1.9}, "Mo 4d": {"electrons_per_atom": 3.4, "centre_eV": -4.26, "lower_mark_eV": -4.8, "upper_mark_eV": -3.5}, "O 2p": {"electrons_per_atom": 4.7, "centre_eV": -2.61, "lower_mark_eV": -4.5, "upper_mark_eV": -1.4}}, "shares_within_0.3_eV_of_the_valence_band_top_percent": {"In 5s": 61, "O 2p": 29, "Mo 4d": 3, "the rest": 6}, "shares_within_0.3_eV_of_the_conduction_band_bottom_percent": {"Mo 4d": 50, "O 2p": 25, "La 5d": 13, "In 5p": 5, "La 4f": 3, "the rest": 4}, "shares_of_the_highest_filled_state_percent": {"In 5s": 53, "O 2p": 39, "Mo 4d": 1, "the rest": 7}, "shares_of_the_lowest_empty_state_percent": {"Mo 4d": 52, "O 2p": 20, "La 5d": 17, "In 5p": 9, "the rest": 2}}, "structure": {"cell": {"a": 6.108, "c": 7.619}, "sites": [["La", "1a", 0, 0, 0], ["In", "1b", 0, 0, 0.5], ["Mo", "2d", "1/3", "2/3", 0.2798], ["O", "2d", "1/3", "2/3", 0.5054], ["O", "6i", 0.1739, 0.8261, 0.2026]], "relaxed_in": "r²SCAN+U (U = 2.7 eV on Mo)", "starting_structure": "a calculated one from the Open Quantum Materials Database"}, "ground_state": {"method": "r²SCAN+U", "program": "our DFT code", "energy_above_hull_meV_per_atom": 190, "magnetic_order": "none"}, "run_times": {"this_property": ["Our DFT code, r²SCAN+U single point with density of states (12 atoms, 100 k-points, 968-point k-mesh for the density of states): 13 s on 16 vCPUs (AMD EPYC)."]}}